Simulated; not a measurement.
{"formula": "Pb3MgNb2O9", "space_group": "Cm", "property": "band gap", "method": {"name": "HSE06, without phonons or spin–orbit coupling, but for the values that name the coupling", "program": "dft", "known_error": "In our tests on 25 oxides of early transition metals to which it gave 2 to 4 eV, HSE06 missed the measured gap, mostly an edge of absorption, by 0.4 eV on average, and was usually too wide."}, "notes": ["The change that spin–orbit coupling makes to the gap is from HSE06 made self-consistent with it.", "Coordinates of k are in the reciprocal axes of the conventional cell."], "values": {"band_gap_eV": 3.37, "gap_type": "indirect", "valence_top_at": "zone-boundary point k = (0.5, 0.5, 0)", "conduction_bottom_at": "zone-boundary point k = (0, 0, 0.5)", "least_direct_gap_eV": 3.76, "least_direct_gap_at": "zone-boundary point k = (0, 0, 0.5)", "band_gap_with_spin_orbit_eV": 3.35, "least_direct_gap_with_spin_orbit_eV": 3.64}, "measured": ["Measured on Pb3MgNb2O9 (alloy, Pm-3m): band gap 3.41 eV (spectroscopic ellipsometry)."], "structure": {"cell": {"a": 5.682, "b": 17.074, "c": 4.186, "beta": 90.5}, "sites": [["Pb", "2a", 0, 0, 0], ["Pb", "4b", 0.0498, 0.3554, 0.9903], ["Mg", "2a", 0.5464, 0, 0.4427], ["Nb", "4b", 0.0597, 0.1691, 0.4614], ["O", "2a", 0.5858, 0, 0.9249], ["O", "4b", 0.0566, 0.1676, 0.9012], ["O", "4b", 0.2919, 0.2544, 0.3874], ["O", "4b", 0.311, 0.0929, 0.3991], ["O", "4b", 0.3245, 0.414, 0.3852]], "relaxed_in": "r²SCAN", "starting_structure": "a calculated one from the Materials Project"}, "ground_state": {"method": "r²SCAN", "program": "dft", "energy_above_hull_meV_per_atom": 16, "band_gap_eV": 2.66, "band_gap_with_spin_orbit_eV": 2.65, "magnetic_order": "none"}, "run_times": {"this_property": ["HSE06 single point with band energies, 2 runs (15 atoms): 19 s (18 k-points, bands at 2 k-points) and 52 s (48 k-points, bands at 5 k-points) on 16 vCPUs (Intel Xeon).", "HSE06+SOC single point with band energies (15 atoms, 18 k-points, bands at 2 k-points): 2.1 min on 16 vCPUs (Intel Xeon).", "Together these used 52 vCPU-minutes."]}}